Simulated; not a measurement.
{"formula": "LaIr2P2", "space_group": "P4/nmm", "property": "plasma frequency and Fermi velocity", "method": {"name": "r²SCAN", "program": "The DFT code and BoltzTraP2 26.3.1", "known_error": "In our tests on 28 metals, its plasma frequencies missed the measured ones by 13% in the median and were mostly too high, most of all in the magnets Fe and FeSn, at 1.7 and 2.6 times the measured."}, "notes": ["BoltzTraP2 interpolated the bands from 765 irreducible k-points. The sums over the Fermi surface are at 300 K, without spin–orbit coupling. The plasma frequency is Drude's, unscreened. All electrons are taken to have one mean free path λ, which isn't calculated. Correlations that make electrons heavier are left out."], "caution": "The crystal's structure or ground state is in some doubt; see the notes after the results.", "values": {"plasma_frequency_eV": 3.38, "rms_fermi_velocity_1e5_m_per_s": 4.6, "resistivity_times_mean_free_path_1e-16_ohm_m2": 21.0, "lowest_plasma_frequency_eV": 2.25, "highest_plasma_frequency_eV": 3.82, "resistivity_times_mean_free_path_along_best_axis_1e-16_ohm_m2": 16.3, "resistivity_times_mean_free_path_along_worst_axis_1e-16_ohm_m2": 49.7}, "structure": {"origin_choice": 2, "cell": {"a": 4.195, "c": 9.667}, "sites": [["La", "2c", 0.25, 0.25, 0.2579], ["Ir", "2a", 0.75, 0.25, 0], ["Ir", "2c", 0.25, 0.25, 0.6109], ["P", "2b", 0.75, 0.25, 0.5], ["P", "2c", 0.25, 0.25, 0.8614]], "relaxed_in": "r²SCAN", "starting_structure": "a calculated one from the Open Quantum Materials Database"}, "ground_state": {"method": "r²SCAN", "program": "dft", "energy_above_hull_meV_per_atom": 19, "magnetic_order": "none"}, "notes_on_the_results": {"notes": ["The plasma frequency is 3.82 eV in the ab plane and 2.25 along c, with a root mean square of 3.38. On their own k-mesh, these sums have 0.35 states per eV and atom at the Fermi level.", "The resistivity times λ is 16.3 × 10⁻¹⁶ Ω m² in the ab plane and 49.7 along c, with a harmonic mean of 21.0.", "The remaining notes are on the crystal's structure and ground state.", "The crystal lies 19 meV per atom above another structure of this formula, one from our own calculations in space group C2."]}, "run_times": {"this_property": ["r²SCAN single point with band energies (10 atoms, 256 k-points, bands at 56 k-points): 16 s on 4 vCPUs (AMD EPYC).", "r²SCAN single point with band energies, 6 runs (10 atoms, 256 k-points): from 9 s (bands at 126 k-points) to 16 s (bands at 765 k-points) on 16 vCPUs (AMD EPYC), summing to 82 s.", "BoltzTraP2, band interpolation and Boltzmann transport, 4 runs (10 atoms, 6 bands): from 3 s (56 irreducible k-points) to 6 s (765 irreducible k-points) on 4 vCPUs, summing to 17 s.", "Together these used 24 vCPU-minutes."]}}